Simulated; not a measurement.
{"formula": "MgCd2Se2S", "space_group": "Cmc2_1", "property": "point defect", "of": {"defect": "In on Cd's site"}, "method": {"name": "r²SCAN+rVV10 supercell at one k-point, searched from several starting structures in PBEsol, corrected for its size, and set against HSE06's band edges", "program": "VASP 6.6.1, with our DFT code for the band edges and the permittivity, and pydefect 0.10.1 for the correction"}, "notes": ["Charges from +1 to −1 were calculated, in a supercell of 48 atoms whose images lie 10.0 Å apart. There, at one mean-value k-point, away from Γ, VASP relaxed twelve defect structures with PBEsol, and then, with r²SCAN+rVV10, the best at each charge that the defect held. A relaxation stops, often at its first step in the second functional, once it is predicted to gain under 4 meV more in the first or 8 meV in the second, and that gain is counted. One that runs out of steps may have up to 50 meV left. The size correction (after Kumagai and Oba) uses a static permittivity of 8.1 to 8.7 by axis.", "The remaining notes are on the crystal's structure and ground state.", "The gap in r²SCAN+rVV10 is typically 20 to 30% too narrow, by our tests."], "caution": "Some of these results are doubtful; see the notes after them.", "structure": {"cell": {"a": 12.679, "b": 7.286, "c": 6.844}, "sites": [["Mg", "4a", 0, 0.153, 0], ["Cd", "8b", 0.1608, 0.3266, 0.4818], ["Se", "8b", 0.1607, 0.327, 0.869], ["S", "4a", 0, 0.1538, 0.3571]], "relaxed_in": "r²SCAN+rVV10", "starting_structure": "a calculated one from the Alexandria database"}, "values": {"host_band_gap_eV": 2.46, "stable_charges": [1, 0], "further_charges_may_be_stable": true, "transition_levels": [{"charges": "+1/0", "above_valence_band_eV": null, "below_conduction_band_eV": null}], "formation_energy_with_fermi_level_at_valence_band_top_eV": {"+1": -1.55, "0": null, "-1": 3.63}, "formation_energy_with_fermi_level_in_mid_gap_eV": -0.31, "growth_for_these_energies": {"favours_the_defect": "most", "chemical_potentials_from_elements_at_0_K_eV": {"In": 0.0, "Cd": -0.14}, "in_equilibrium_with": ["the phases into which the crystal would decompose, in its place", "solid CdSe from the Materials Project", "solid InSe from the Materials Project"]}, "unpaired_electrons": {"+1": 0, "0": 1}}, "ground_state": {"method": "r²SCAN+rVV10", "program": "our DFT code", "energy_above_hull_meV_per_atom": 42, "magnetic_order": "none"}, "notes_on_the_results": {"notes": ["Aligned by the mean electrostatic potential, HSE06's valence-band top lies 0.32 eV below r²SCAN+rVV10's, and its conduction-band bottom 0.19 eV above r²SCAN+rVV10's, whose gap is 1.95 eV with the supercell's settings. Unless it is said below, a deep level stays put while those edges move, so its depth changes by that edge's shift.", "It isn't known whether the defect can turn negative.", "At a charge of +1, it has 1 S at 2.49 Å and 3 Se at 2.58 Å, where Cd had 1 S at 2.54 Å and 3 Se at 2.64 Å. At a charge of 0 the defect has the localised electron. 38% of its orbital is on one In, with 36% in all on three Se and 12% on one S nearby. The In's bond to S, of 2.49 Å, lengthens by 0.18 Å, and its 3 bonds to Se, of 2.58 Å, lengthen by 0.18 Å.", "At a charge of −1 it or the atoms near it can rearrange, but the best such structure that was found misses being stable by 0.40 eV where it comes nearest: it has 1 S at 2.85 Å and 3 Se at 2.91 to 3.12 Å, where Cd had 1 S at 2.54 Å and 3 Se at 2.64 Å, and lies 0.5 Å off the site, and one Se atom has moved 0.9 Å away from the defect's site.", "These energies put the crystal 42 meV per atom above its competing phases of other formulas, so it is taken as level with them, which narrows the chemical potentials' range or fixes them.", "The following capture's numbers are only for information, and aren't settled, since the energy of one of its two charges isn't. At a charge of 0 the defect can capture a hole from the valence-band top, which frees 2.31 eV. The atoms then move, by 3.4 amu^½ Å in mass-weighted distance, and give 0.60 eV to phonons, so the emission peaks at 1.72 eV. Of that relaxation, 0.12 eV is the correction for the cell's size, mostly for the ions' polarisation beyond it. The motion and its forces are only those within the cell. By the forces that set off that motion, the phonons' mean energy is 25 meV, and so the Huang–Rhys factor is 24. That makes the band 0.28 eV wide at half its height in the cold, and 0.43 eV at 300 K. The two states' parabolas cross 1.2 eV up, which is the classical barrier to capture without light. Any error in HSE06's gap passes into these energies.", "At a charge of 0 the electron is loosely trapped. In our tests such ones came out up to 1.1 eV deeper than in HSE06, so that charge's energy and levels aren't settled.", "These numbers aren't settled, and are only for information. With the Fermi level at the valence-band top, the formation energy came out at 0.77 eV at a charge of 0. A localised carrier's energy is from an orbital of the distorted cell without it, and moves with its band edge from r²SCAN to HSE06. Counted from the valence-band top, the runs put the level (+1/0) at 2.31 eV.", "With the Fermi level less than 1.55 eV above the valence-band top its energy is below zero, so it would form until it had pushed the Fermi level back.", "Only the nearest neighbours are listed, so longer bonds may be left out. HSE06 often makes so wide a gap too narrow, by a few tenths of an eV or, in the widest, by over 2 eV, so levels may lie further from one edge or both than is given, and one just inside the true gap may be missed. The edges' error also passes into the formation energies of charged states, and of those with a shallow or localised carrier."], "on_the_method": {"known_error": "Twenty donors' levels were 0.15 eV from measured ones on average, but the seven deeper than 0.1 eV were 0.4 off and the worst 1.4; formation energies were 0.5 eV off for Schottky and Frenkel pairs, nearly all in halides, and a like calculation of neutral oxygen vacancies was 0.8 eV off."}}, "run_times": {"this_property": ["Our DFT code, r²SCAN single point, 2 runs (12 atoms): 14 s (36 k-points) and 30 s (120 k-points) on 4 vCPUs (AMD EPYC).", "Our DFT code, r²SCAN single point with band energies, 2 runs (12 atoms, 36 k-points): 13 s (bands at 4 k-points) and 38 s (bands at 55 k-points) on 4 vCPUs (AMD EPYC).", "Our DFT code, HSE06 single point with band energies (12 atoms, 36 k-points, bands at 1 k-point): 86 s on 16 vCPUs (AMD EPYC).", "Our DFT code, r²SCAN single point with band energies (12 atoms, 64 k-points, bands at 4 k-points): 12 s on 4 vCPUs (AMD EPYC 9R45).", "Our DFT code, r²SCAN DFPT Γ-point phonons, permittivity and Born charges with their ground state (12 atoms, 60 k-points, 5×5×5 k-mesh for the density and further k-points of its own for the field's response): 7.2 min on 4 vCPUs (Intel Xeon 6975P-C).", "pydefect, finite-size charge corrections, 17 runs: 2 to 5 s each on 4 vCPUs (Intel Xeon), summing to 45 s.", "Its runs, timed or not, include those on the perfect crystal, and any on an element, but not those behind its hull of competing phases."]}}